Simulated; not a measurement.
{"formula": "Bi2Sn2O7", "space_group": "Fd-3m", "property": "infrared spectrum", "method": {"name": "r²SCAN, from the harmonic vibrations at Γ and the Born charges", "program": "dft", "known_error": "In our tests of r²SCAN on 200 measured infrared and Raman lines of 41 crystals, half of the frequencies were within 1.6% and nine in ten within 7%, soft ones worst, but no intensity was compared with a measurement."}, "notes": ["By symmetry, the optical modes are A1g + Eg + 4T2g, seen in Raman spectra alone; 7T1u, seen in infrared spectra alone; and 3A2u + 3Eu + 2T1g + 4T2u, seen in neither.", "The values leave out spin–orbit coupling.", "The remaining notes are on the crystal's structure and ground state.", "A real form can lie above another if it is made at high pressure or temperature. DFT can also misrank two forms, as r²SCAN puts rutile above anatase, and hcp Co above bcc.", "With spin–orbit coupling a gap in r²SCAN is usually too narrow, so it needn't be nearer the real one than the gap without."], "caution": "Some of these results are doubtful; see the notes after them.", "values": {"infrared_active_lines": 7, "strongest_line_cm-1": null, "as_calculated_for_the_unstable_structure": {"strongest_line_cm-1": 335, "its_intensity_km_per_mol": 2864, "total_intensity_km_per_mol": 10699, "highest_polar_longitudinal_frequency_cm-1": 648, "lines": [{"frequency_cm-1": -77, "symmetry": "T2u", "relative_intensity": null, "raman_active": false, "kinetic_energy": "Bi 92%"}, {"frequency_cm-1": -46, "symmetry": "T1u", "relative_intensity": 31, "raman_active": false, "kinetic_energy": "Bi 42%, O 33%, Sn 25%"}, {"frequency_cm-1": 151, "symmetry": "T1u", "relative_intensity": 70, "raman_active": false, "kinetic_energy": "O 87%"}, {"frequency_cm-1": 187, "symmetry": "T1u", "relative_intensity": 91, "raman_active": false, "kinetic_energy": "Sn 63%, O 37%"}, {"frequency_cm-1": 305, "symmetry": "T1u", "relative_intensity": 26, "raman_active": false, "kinetic_energy": "O 66%, Sn 29%"}, {"frequency_cm-1": 335, "symmetry": "T1u", "relative_intensity": 100, "raman_active": false, "kinetic_energy": "O 68%, Sn 30%", "motion": "stretches Sn–O"}, {"frequency_cm-1": 593, "symmetry": "T1u", "relative_intensity": 54, "raman_active": false, "kinetic_energy": "O 94%", "motion": "stretches Sn–O"}, {"frequency_cm-1": 714, "symmetry": "T2g", "relative_intensity": null, "raman_active": true, "kinetic_energy": "O 100%", "motion": "stretches Sn–O"}], "all_absorbing_lines_cm-1": [-46, 95, 151, 187, 305, 335, 593], "their_relative_intensities": [31, 2, 70, 91, 26, 100, 54]}}, "structure": {"origin_choice": 2, "cell": {"a": 10.625}, "sites": [["Bi", "16c", 0, 0, 0], ["Sn", "16d", 0.5, 0.5, 0.5], ["O", "8a", 0.125, 0.125, 0.125], ["O", "48f", 0.4191, 0.125, 0.125]], "relaxed_in": "r²SCAN", "starting_structure": "a calculated one from the Materials Project"}, "ground_state": {"method": "r²SCAN", "program": "dft", "energy_above_hull_meV_per_atom": 22, "magnetic_order": "none"}, "notes_on_the_results": {"notes": ["The second strongest line, at 187 cm⁻¹, is 91% as strong as the strongest, so a small error could make them change places. No line or strength counts as a value, since the structure is unstable.", "The Born charges, as means over directions and each element's atoms, are 4.99 for Bi, 4.29 for Sn and −2.65 for O.", "An imaginary frequency means that in r²SCAN the crystal would distort along that vibration. Moving the atoms along the vibration at 77i cm⁻¹ would lower the space group to I-42d, R32 or Ima2, or further, depending on how its components are combined.", "The lines are at their harmonic, transverse frequencies, and a negative one is imaginary. Stability away from Γ wasn't calculated. Only some are described one by one, mostly the strongest. Intensities are areas, averaged over directions and for a mole of the formula as it's written. A relative one has the largest as 100, and is null where symmetry forbids the line. Only the main shares of the kinetic energy are given. A line with no motion named may still stretch bonds.", "The remaining notes are on the crystal's structure and ground state.", "The crystal lies 22 meV per atom above another structure of this formula, one from OQMD in space group Cc.", "Without spin–orbit coupling, a wide gap in r²SCAN of an oxide of Bi is typically within about 10% of the measured edge of absorption."]}, "run_times": {"this_property": ["r²SCAN DFPT Γ-point phonons, permittivity and Born charges with their ground state (22 atoms, 3×3×3 k-mesh, 4×4×4 k-mesh for the field's response in a reduced basis): 4.3 min on 16 vCPUs (Intel Xeon)."]}}